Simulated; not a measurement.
{"formula": "Cs2KIF8", "space_group": "I-4m2", "property": "refractive index and optical absorption", "method": {"name": "r²SCAN by independent particles, moved to HSE06's gap, without excitons, local fields, phonons or spin–orbit coupling", "program": "dft", "known_error": "In our tests on 54 crystals with direct gaps over 1.2 eV, it missed the refractive index measured below the gap by 3% on average, while Abbe numbers were about a quarter too high, and absorption near the edge was often only half the measured."}, "notes": ["The onsets rest on HSE06's gap, which is too narrow in such halides, and leave out excitons, which lower a real edge and so take back part of that error. In our tests on five, that gap lay from 1.5 eV under the measured edge of absorption to 0.3 above it.", "Coordinates of k are in the reciprocal axes of the conventional cell.", "The remaining notes are on the crystal's structure and ground state.", "The gap of a halide in r²SCAN is typically 25 to 35% too narrow, by our tests.", "With spin–orbit coupling a gap in r²SCAN is usually too narrow, so it needn't be nearer the real one than the gap without."], "caution": "Some of these results are doubtful; see the notes after them.", "structure": {"cell": {"a": 6.407, "c": 11.744}, "sites": [["Cs", "2a", 0, 0, 0], ["Cs", "2c", 0, 0.5, 0.25], ["K", "2b", 0, 0, 0.5], ["I", "2d", 0, 0.5, 0.75], ["F", "16j", 0.1883, 0.304, 0.6453]], "relaxed_in": "r²SCAN", "starting_structure": "a calculated one from the Alexandria database"}, "values": {"refractive_index_at_long_wavelengths": 1.62, "electronic_permittivity": 2.63, "refractive_index_at_589_nm": 1.65, "birefringence_at_long_wavelengths": 0.001, "birefringence_at_589_nm": 0.001, "abbe_number": 29, "onset_of_direct_absorption_at_1_per_μm_eV": 5.57, "onset_above_band_gap_eV": 0.02, "onset_of_direct_absorption_at_10_per_μm_eV": 5.57, "direct_absorption_at_589_nm_per_μm": 0, "efficiency_of_an_ideal_solar_cell_0.5_μm_thick_by_direct_absorption_percent": 0.0}, "ground_state": {"method": "r²SCAN", "program": "dft", "energy_above_hull_meV_per_atom": 65, "magnetic_order": "none"}, "notes_on_the_results": {"notes": ["Every transition is moved up by 0.88 eV, which makes the least direct gap 5.57 eV, as in HSE06. The band gap in HSE06 is 5.55 eV, and without phonons nothing is absorbed between the two.", "The transition across r²SCAN's least direct gap, at the zone-boundary point k = (0.5, 0, 0.5), is allowed: its Kane energy 2|p|²/m is 1.60 eV, as a mean over polarisations (1.4 across c and 1.9 along c).", "Up to 13 eV, the mean ε₂, smoothed by 0.1 eV, has peaks of 8.4 at 5.8 eV, 2.0 at 6.8 eV, 8.2 at 8.7 eV and 0.87 at 11.1 eV.", "Spin–orbit coupling, which is left out, narrows the least direct gap by 0.63 eV, and may move the onsets by as much."]}, "run_times": {"this_property": ["HSE06 single point with band energies (12 atoms, 3×3×3 k-mesh, bands at 7 k-points): 8 s on 16 vCPUs (AMD EPYC).", "r²SCAN single point with independent-particle optics (12 atoms, 75 k-points, 97 bands, k·p interpolation between the k-points): 67 s on 4 vCPUs (Intel Xeon).", "r²SCAN single point with independent-particle optics (12 atoms, 75 k-points, 1 k-point for the optics, 28 empty bands): 29 s on 4 vCPUs (Intel Xeon).", "Together these used 8.5 vCPU-minutes."]}}